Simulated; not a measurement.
{"series": "Loss of CO from MH3(CO) as a neutral molecule, in the gas", "what_changes": "the central atom, M", "about": "These values are gathered from the members' own records, and the series may have further members that aren't given here. A pair of members is compared in the methods that have both. The methods disagree on it if two put it in opposite orders, each by more than any stated margin, and it's otherwise too close to tell if one is within that margin. Signs are counted likewise. A percentage is null where the mean size is within the margin. Agreement between methods doesn't show that they're right.", "quantities": [{"quantity": "the reaction's enthalpy at 298 K, in kJ/mol", "methods_and_checks": ["Single points, in Gaussian bases, on PBE0-D3(BJ) structures, with shared vibrational and spin–orbit terms. CCSD(T) is in a triple-zeta basis, with MP2's correction to quadruple zeta. A member may never have been made. The check that follows covers only the members that are marked as within it. On 25 measured binding enthalpies of neutral ligands (mostly CO on transition metals, and amines and ethers on group 13), ωB97M-V is off by a mean of 13 kJ/mol (12%), and misses the marks that were set beforehand."], "members": [{"member": "BH3(CO)", "note": "It's within the check.", "ωB97M-V": 108.2, "PBE0-D3(BJ)": 145.2, "r²SCAN-D4": 151.8, "ωB97M(2)": 104.4, "CCSD(T)": 94.1}, {"member": "AlH3(CO)", "note": "It's within the check.", "ωB97M-V": 40.8, "PBE0-D3(BJ)": 55.3, "r²SCAN-D4": 60.3, "ωB97M(2)": 41.2, "CCSD(T)": 39.5}, {"member": "GaH3(CO)", "note": "It's within the check.", "ωB97M-V": 27.0, "PBE0-D3(BJ)": 38.3, "r²SCAN-D4": 44.6, "ωB97M(2)": 31.1, "CCSD(T)": 29.4}, {"member": "InH3(CO)", "note": "It's within the check.", "ωB97M-V": 21.7, "PBE0-D3(BJ)": 25.8, "r²SCAN-D4": 29.0, "ωB97M(2)": 24.3, "CCSD(T)": 22.0}], "agreement": {"margin": 4.0, "all methods": {"on_each_member's_sign": {"agree": 4, "disagree": 0}, "on_each_pair's_order": {"agree": 6, "disagree": 0}}, "PBE0-D3(BJ) against ωB97M-V": {"on_each_member's_sign": {"agree": 4, "disagree": 0}, "on_each_pair's_order": {"agree": 6, "disagree": 0}, "mean_difference": 16.7, "mean_absolute_difference_as_percent_of_the_mean_size": 33.8, "mean_absolute_difference_in_changes_between_members_as_percent_of_their_mean_size": 37.3}, "r²SCAN-D4 against ωB97M-V": {"on_each_member's_sign": {"agree": 4, "disagree": 0}, "on_each_pair's_order": {"agree": 6, "disagree": 0}, "mean_difference": 22.0, "mean_absolute_difference_as_percent_of_the_mean_size": 44.5, "mean_absolute_difference_in_changes_between_members_as_percent_of_their_mean_size": 40.5}, "ωB97M(2) against ωB97M-V": {"on_each_member's_sign": {"agree": 4, "disagree": 0}, "on_each_pair's_order": {"agree": 6, "disagree": 0}, "mean_difference": 0.825, "mean_absolute_difference_as_percent_of_the_mean_size": 5.5, "mean_absolute_difference_in_changes_between_members_as_percent_of_their_mean_size": 9.5}, "CCSD(T) against ωB97M-V": {"on_each_member's_sign": {"agree": 4, "disagree": 0}, "on_each_pair's_order": {"agree": 6, "disagree": 0}, "mean_difference": -3.18, "mean_absolute_difference_as_percent_of_the_mean_size": 9.2, "mean_absolute_difference_in_changes_between_members_as_percent_of_their_mean_size": 18.7}}}, {"quantity": "the length of the bond that breaks, in Å", "methods_and_checks": ["Relaxed in PBE0-D3(BJ), in the DFT code. On 33 measured gas-phase bond lengths, PBE0-D3(BJ) is off by a mean of 0.009 Å (0.5%), and passes the marks that were set beforehand."], "members": [{"member": "BH3(CO)", "PBE0-D3(BJ)": 1.511}, {"member": "AlH3(CO)", "PBE0-D3(BJ)": 2.149}, {"member": "GaH3(CO)", "PBE0-D3(BJ)": 2.214}, {"member": "InH3(CO)", "PBE0-D3(BJ)": 2.569}]}]}